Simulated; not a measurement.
{"formula": "C26H32N6NiO8", "space_group": "P-1", "property": "Bader charges", "method": {"name": "r²SCAN+rVV10, with Bader's analysis of the density", "program": "our DFT code", "known_error": "In our tests on over 100 crystals, our DFT code's and VASP's mean charges of an element differed by 0.01 e in the median, and by about 0.3 e at most, in perchlorates, where our DFT code's match a calculation with all the electrons."}, "notes": ["Sites are numbered by element in the order of the structure's list, and are given only where an element's atoms differ by 0.05 e or more.", "A Bader charge is not an oxidation state: in a salt it's usually smaller, and in an alloy it also counts how the atoms share the space.", "Our own script averages the atoms' charges, and gives any maximum of the density on a bond between two like atoms of a non-metal or metalloid to those atoms.", "The remaining notes are on the crystal's structure and ground state.", "Without a U, the gap in r²SCAN+rVV10 of a compound with moments on an open d shell can be several times too narrow.", "r²SCAN+rVV10 can choose the wrong magnetic order, or give one to a crystal that really has none."], "caution": "The crystal's structure or ground state is in some doubt; see the notes after the results.", "structure": {"cell": {"a": 5.681, "b": 9.339, "c": 13.07, "alpha": 106.58, "beta": 97.36, "gamma": 105.66}, "sites": [["N", "2i", 0.1075, 0.8105, 0.0221], ["N", "2i", 0.133, 0.2914, 0.3225], ["N", "2i", 0.2701, 0.036, 0.8213], ["H", "2i", 0.0499, 0.7456, 0.6738], ["H", "2i", 0.0438, 0.8022, 0.0904], ["H", "2i", 0.0014, 0.1214, 0.45], ["H", "2i", 0.0423, 0.7971, 0.3624], ["H", "2i", 0.0859, 0.6107, 0.4756], ["H", "2i", 0.1796, 0.4032, 0.3201], ["H", "2i", 0.1977, 0.192, 0.2036], ["H", "2i", 0.2507, 0.452, 0.7364], ["H", "2i", 0.2982, 0.8564, 0.0422], ["H", "2i", 0.3054, 0.8743, 0.3136], ["H", "2i", 0.29, 0.0923, 0.5971], ["H", "2i", 0.3382, 0.4139, 0.0343], ["H", "2i", 0.3844, 0.7065, 0.8881], ["H", "2i", 0.3782, 0.0933, 0.1708], ["H", "2i", 0.3725, 0.578, 0.6202], ["H", "2i", 0.4738, 0.666, 0.1885], ["Ni", "1a", 0, 0, 0], ["C", "2i", 0.0309, 0.6628, 0.9362], ["C", "2i", 0.1195, 0.4821, 0.7855], ["C", "2i", 0.1218, 0.6245, 0.2384], ["C", "2i", 0.196, 0.625, 0.8713], ["C", "2i", 0.2072, 0.7741, 0.3362], ["C", "2i", 0.21, 0.4432, 0.0853], ["C", "2i", 0.2018, 0.1798, 0.4666], ["C", "2i", 0.2847, 0.5848, 0.1718], ["C", "2i", 0.2866, 0.6697, 0.4916], ["C", "2i", 0.2952, 0.2743, 0.4061], ["C", "2i", 0.3788, 0.7615, 0.4288], ["C", "2i", 0.3635, 0.1632, 0.5484], ["C", "2i", 0.4464, 0.6518, 0.5733], ["O", "2i", 0.1202, 0.0942, 0.7864], ["O", "2i", 0.2609, 0.1384, 0.1402], ["O", "2i", 0.298, 0.0341, 0.9197], ["O", "2i", 0.4018, 0.9783, 0.7625]], "relaxed_in": "r²SCAN+rVV10", "starting_structure": "a measured one from the Crystallography Open Database"}, "values": {"mean_charges_e": {"N": -0.51, "H": 0.22, "Ni": 1.31, "C": 0.03, "O": -0.74}, "charges_of_unlike_sites_e": {"N1": -1.2, "N2": -1.2, "N3": 0.87, "H1": 0.42, "H2": 0.45, "H3": 0.05, "H4": 0.03, "H5": 0.03, "H6": 0.42, "H7": 0.62, "H8": 0.04, "H9": 0.43, "H10": 0.06, "H11": 0.06, "H12": 0.05, "H13": 0.1, "H14": 0.63, "H15": 0.04, "H16": 0.05, "C1": 0.34, "C2": -0.06, "C3": -0.03, "C4": -0.05, "C5": 0.03, "C6": -0.02, "C7": -0.03, "C8": -0.06, "C9": -0.06, "C10": 0.36, "C11": -0.01, "C12": -0.04, "C13": -0.03, "O1": -0.53, "O2": -1.25, "O3": -0.62, "O4": -0.57}, "mean_basin_volumes_Å3": {"N": 10.6, "H": 5.0, "Ni": 9.1, "C": 10.3, "O": 15.3}}, "ground_state": {"method": "r²SCAN+rVV10", "program": "our DFT code", "energy_above_hull_meV_per_atom": 246, "magnetic_order": "ferromagnetic", "kind_of_order_is_decided_in_this_method": false}, "notes_on_the_results": {"notes": ["The remaining notes are on the crystal's structure and ground state.", "Its volume ends 6% smaller than in the measured structure from which it began. The calculation leaves out thermal and zero-point expansion.", "The magnetic order is undecided, since the lowest states are too close to rank with confidence.", "The gap depends on the order: in r²SCAN+rVV10 and on the same k-points, another state, with opposed spins and no net moment, has a gap that is 0.11 eV wider."]}, "run_times": {"this_property": ["Our DFT code, r²SCAN+rVV10 single point with Bader charges (73 atoms, 80 k-points, spin-polarised): 3.2 min on 16 vCPUs (Intel Xeon)."]}}